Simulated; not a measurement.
{"formula": "MgCuAl", "space_group": "Cmcm", "property": "relaxed structure and formation energy", "method": {"name": "r²SCAN", "program": "dft", "known_error": "On alloys and other crystals with few anions or none in our tests, it missed measured formation enthalpies by 0.05 eV per atom and volumes by 1.5% on average. Its competing phases and elements may have used any of our builds. Put on one zero, their energies agreed within 0.13 meV per atom in nine of ten, but about one magnetic run in fifty ended in another state."}, "notes": ["A learned potential took the relaxation's first steps, and DFT finished it. No distortion of lower symmetry was looked for, except any that an order of spins or orbitals brings, so the crystal may be unstable against one.", "The hull is built from a list of measured and predicted phases of these elements, in the same method. Most of those were relaxed by a learned potential and then loosely by DFT, which in a few left the potential's cell as it was.", "In our tests the cohesive energies of 22 transition metals missed by 0.4 eV per atom on average, and a compound carries its elements' errors in proportion.", "The states at the Fermi level are averaged over about 0.1 eV.", "The formation energy is relative to hcp Mg, fcc Cu and fcc Al."], "values": {"formation_energy_eV_per_atom": -0.157, "energy_above_hull_meV_per_atom": 58, "cohesive_energy_eV_per_atom": 3.22, "band_gap_eV": 0.0, "states_at_fermi_level_per_eV_per_atom": 0.27, "unenhanced_sommerfeld_coefficient_mJ_per_K2_per_mol_of_atoms": 0.63, "density_g_per_cm3": 3.92, "volume_Å3_per_atom": 16.23, "magnetic_order": "none", "dimensions_of_bonding": 3, "is_polar": false, "nearest_neighbours_Å": {"Cu–Al": 2.49, "Mg–Cu": 2.69}, "neighbours": {"Mg": "5 Cu (1 at 2.69 and 4 at 2.86 Å), 6 Al (2 at 2.99 and 4 at 3.12 Å) and 4 Mg at 3.34 Å", "Cu": "4 Al at 2.49 Å, 5 Mg (1 at 2.69 and 4 at 2.86 Å) and 2 Cu at 2.90 Å", "Al": "4 Cu at 2.49 Å, 2 Al at 2.55 Å and 6 Mg (2 at 2.99 and 4 at 3.12 Å)"}, "lowest_mixture_of_other_formulas": [{"formula": "Mg3Cu2Al", "space_group": "Fd-3m", "share_of_atoms": 0.421, "formation_energy_eV_per_atom": -0.192, "structure_is_by_analogy": true}, {"formula": "MgCuAl2", "space_group": "Cmcm", "share_of_atoms": 0.351, "formation_energy_eV_per_atom": -0.192, "structure_is_from": "the Materials Project"}, {"formula": "Mg2Cu6Al5", "space_group": "Pm-3", "share_of_atoms": 0.228, "formation_energy_eV_per_atom": -0.255, "structure_is_from": "the Materials Project"}], "energy_above_that_mixture_meV_per_atom": 50}, "structure": {"cell": {"a": 4.056, "b": 9.408, "c": 5.104}, "sites": [["Mg", "4c", 0, 0.288, 0.25], ["Cu", "4c", 0, 0.5737, 0.25], ["Al", "4a", 0, 0, 0]], "relaxed_in": "r²SCAN", "before_relaxation": {"source": "a calculated one from the Alexandria database", "space_group": "Cmcm", "cell": {"a": 4.075, "b": 9.452, "c": 5.171}, "sites": [["Mg", "4c", 0, 0.2888, 0.25], ["Cu", "4c", 0, 0.5765, 0.25], ["Al", "4a", 0, 0, 0]]}}, "notes_on_the_results": {"notes": ["The crystal lies 58 meV per atom above another structure of this formula, one from our own calculations in space group Cmcm too but with its atoms arranged differently. That structure has a formation energy of −0.215 eV per atom and 15.5 Å³ per atom, and is listed with 12 atoms in its primitive cell. On its own mesh of k-points, that structure's gap is zero in r²SCAN.", "No lower state came from starting with parallel spins."]}, "run_times": {"relaxation_and_ground_state": ["The learned potential PET-MAD, first guess at the structure, which DFT may not use (6 atoms): 11 s on 4 vCPUs (AMD EPYC).", "r²SCAN single point, 5 runs (6 atoms): from 7 s (960 k-points) to 15 s (320 k-points, spin-polarised, light settings) on 4 vCPUs, summing to 48 s.", "r²SCAN relaxation (6 atoms, 384 k-points, 6 steps): 18 s on 4 vCPUs (Intel Xeon).", "r²SCAN relaxation (6 atoms, 960 k-points, 5 steps): 9 s on 16 vCPUs (Intel Xeon).", "r²SCAN single point with band energies (6 atoms, 480 k-points, bands at 374 k-points): 9 s on 16 vCPUs (Intel Xeon).", "Together these used 9.9 vCPU-minutes."]}}